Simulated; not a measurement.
{"step": "Ti(CH3)2Cp2* → Ti(CH3)Cp2* + CH3*", "covered_by": "CH3*, 14 in the cell, or 7.7 a nm²", "abbreviations": {"Cp": "cyclopentadienyl, C5H5"}, "face": "C54-TiSi₂(111)", "about": "Part of a network of reactions for the thermal atomic layer deposition of TiSi2 on itself. The slab was cut from the crystal at rev-vdW-DF2's lattice (a = 4.805, b = 8.267, c = 8.541 Å), and is 6.9 Å thick, with its lowest 42% of atoms held and Si outermost. In rev-vdW-DF2 it had the lowest surface energy of 26 endings of 9 low-index faces that aren't polar, each in its smallest cell, at chemical potentials midway between those of the film's equilibria with its two neighbouring solids. In rev-vdW-DF2's tests of this slab with Cl, CO and an adatom, a finer k-mesh than the energies' moved an energy of adsorption by up to 0.01 eV (1.1%), a wider cell (where the site was the same) by 0.006 eV (0.5%), and more held layers by 0.04 eV (3.5%), where the percentages are of those energies' mean size. The film is taken to be this form of the crystal, though it may grow in another, or be amorphous.", "method": "Plane-wave PAW DFT in our DFT code. rev-vdW-DF2 made the structures and vibrations, from starts that learned potentials proposed, and r²SCAN+rVV10, optB88-vdW and RPBE are single points on those structures. optB88-vdW is close kin to rev-vdW-DF2, so their agreement shows little. RPBE has no dispersion, so it binds large fragments too weakly, to the slab and to each other. A star marks what is adsorbed. Energies are electronic, with no zero-point energy unless they say so. PET-MAD ran with D3 dispersion. The slab is Ti32Si64, with its lowest 40 atoms held, in a cell of 1.82 nm² by 27.5 Å, with a dipole correction. Its k-mesh is 2×2 shifted for structures and 2×2 shifted for energies, which are extrapolated from a Gaussian smearing of 0.2 eV. Each energy had a search for lower electronic states. rev-vdW-DF2's also tested for a magnet, and the other methods have spin only where it found one. In a bond or a structure the slab's atoms are marked (s) and the layer's (l), and z is from the slab's highest atom under the layer alone. Atoms count as bonded within 1.22 times the sum of their covalent radii plus 0.1 Å, and hollows of different stacking aren't told apart. Wavenumbers are with the slab held still, so by the reduced mass the stretch of a bond to one of its atoms is too low, by up to about half where that atom is much the lighter. The layer is held still too, so the stretch of a heavy atom's bond to one of its light atoms can be several times too low. The layer's copies are spectators, and whatever the equation names is added to them. Every structure has that same count, which stay whole on the slab but are arranged anew, and its energy is taken against the layer alone, as its own search arranged it, which needn't be the lowest way. What is added can squeeze the spectators into the rest of a small cell, which can cost more than on a wide face at this coverage. Only a metal atom that is added, bare or in a complex, may bond to spectators, and not if one of its ligands is their like. Any other bond to one counts as another species, and so as another step. Whether such a layer would form, or last at a process's temperature, isn't tested here. Each reactant and product is at its lowest found, in a cell of its own with the whole layer. But Ti(CH3)2Cp2* was sought by landing the free molecule, so a lower form may lie behind a barrier. A path may pass through such a form, and the values still count from the given one.", "the_layer_alone_in_rev-vdW-DF2": {"copies_by_their_bonds": {"C to 1 Si": 12, "C to 1 Si; H to 1 Ti": 2}, "it_rebuilds_the_face": "It moves atoms of the slab by up to about 0.9 Å."}, "search": "The learned potential PET-MAD began 18 scans and 40 guesses with the bonds half made, tried tops in 80 further arrangements of the spectators, and refined the lowest. DFT tried 2 of its lowest paths, and a lower one may exist. Moves between sites, of the spectators too, are taken to be faster than the step.", "known_errors": ["Against 15 barriers of small molecules on Ru, Rh, Ir and NiAl, derived from measurements (three are those of functionals that match molecular beams, one of them RPBE), the mean absolute error was 0.41 eV (46% of the mean size) in rev-vdW-DF2, 0.50 (55%) in r²SCAN+rVV10, 0.35 (39%) in optB88-vdW and 0.16 (18%) in RPBE. On average rev-vdW-DF2 put the 7 from the gas 0.56 eV (77%) too low, the 5 splittings on the surface 0.29 eV (31%) too low and the 3 recombinations 0.28 eV (22%) too high. In rev-vdW-DF2, 29 differences between them of over 0.2 eV (0.87 on average) were 58% off, and 86% had the right sign. So rev-vdW-DF2 missed our pass mark (0.2 eV and 25%, with differences under 50% off and 85% right in sign). RPBE met it. Trends between faces are barely tested. No measured case had a halogen, a precursor or a large ligand, or was on Mo or a silicide.", "In all 26 whole reactions that were checked against tabulated enthalpies (of metal halides, carbonyls and RuO₄), all four methods put the way from the gaseous precursor to the film too far uphill, by a mean 1.6 to 1.9 eV a molecule (47% to 57% of the mean size). Their spread doesn't show this error, and how it's shared among the steps is unknown.", "That check is of clean faces. Among spectators only two values were checked, water's binding among O on Ru and CO's barrier to burning among O on Rh (with 0.44 of a layer, against the measured 0.5), and the mean absolute error was 0.18 eV (20% of the mean size) in rev-vdW-DF2, 0.33 (37%) in r²SCAN+rVV10, 0.18 (21%) in optB88-vdW and 0.27 (30%) in RPBE. These are too few for a pass.", "A lower arrangement may exist. A fragment that is no step's reactant has seldom had such a start.", "Of 161 random states and tops on covered faces, a search twice as long from another seed found one lower by over 0.1 eV for 29 (18%), by 1.12 eV at most, and only a higher one for 25. It found one for 1 of the 2 that had none.", "In 14 random cases with no spin in the narrower cells, VASP's r²SCAN+rVV10 gave the saddles' heights over their two ends within 0.008 eV of this program's on average (1.0% of their mean size), and 0.04 eV at worst."], "outcome": "The top is a saddle that was converged on DFT's forces, with a negative curvature along its mode. DFT relaxations from its two sides gave the structures before and after it. Those could stop at 0.05 eV/Å, so either may be a shelf and no true minimum.", "top_above_the_reactants_eV": {"covered": {"rev-vdW-DF2": 1.08, "r²SCAN+rVV10": 1.14, "optB88-vdW": 1.19, "RPBE": 1.59, "range": "0.51 eV, 41% of their mean size (0.11 eV without RPBE)"}, "clean": {"rev-vdW-DF2": 0.13, "r²SCAN+rVV10": 0.08, "optB88-vdW": 0.19, "RPBE": 0.13}}, "top_above_the_free_molecule_eV": {"covered": {"rev-vdW-DF2": 0.5, "r²SCAN+rVV10": 0.52, "optB88-vdW": 0.38, "RPBE": 2.07, "range": "1.69 eV, 195% of their mean size (0.14 eV without RPBE)", "signs": "agree"}, "clean": {"rev-vdW-DF2": -0.54, "r²SCAN+rVV10": -0.63, "optB88-vdW": -0.62, "RPBE": 0.5}}, "rise_of_the_top_from_the_clean_face_eV": {"rev-vdW-DF2": 1.04, "r²SCAN+rVV10": 1.14, "optB88-vdW": 1.0, "RPBE": 1.57, "range": "0.57 eV, 48% of their mean size (0.14 eV without RPBE)", "signs": "agree"}, "rates": {"about": "By transition-state theory, at kT/h over the highest in free energy of the top and the two sides, with no tunnelling, diffusion or count of equivalent paths. Where two fragments meet, a constant is per site, and is to be multiplied by both coverages. The adsorbate's atoms vibrate harmonically on a rigid slab, with imaginary modes and those under 50 cm⁻¹ raised to that, which understates the entropy of what is loosely bound. They leave out the layer's own vibrations and the entropy of its arrangements. The products apart have no energy here, so no rise to them is counted.", "°C": [200, 300, 400], "forward": {"rev-vdW-DF2_zero_point_change_to_the_top_eV": 0.0, "rev-vdW-DF2_prefactor_over_the_top_at_300_°C_per_s": "9.4e+11", "log10_rate_constant_per_s": {"rev-vdW-DF2": [0.5, 2.5, 3.9], "r²SCAN+rVV10": [-0.2, 1.9, 3.4], "optB88-vdW": [-0.7, 1.5, 3.1], "RPBE": [-5.0, -2.0, 0.1], "range": [5.5, 4.5, 3.8], "range_without_RPBE": [1.2, 1.0, 0.8]}}, "from_the_gas": {"about": "Of an ideal gas that is trapped at every collision, and then either leaves or takes this step, on 15 sites a nm². It assumes a free way to where the path begins, which may be a ready hole in the layer, so the real chance may be orders of magnitude lower.", "collisions_per_site_and_s_at_10_Pa": [5600.0, 5100.0, 4700.0], "log10_chance_per_collision_if_the_way_in_is_free": {"rev-vdW-DF2": [-11.4, -10.3, -9.4], "r²SCAN+rVV10": [-11.6, -10.4, -9.5], "optB88-vdW": [-10.2, -9.2, -8.6], "RPBE": [-28.1, -24.1, -21.2], "range": [17.9, 14.9, 12.6], "range_without_RPBE": [1.4, 1.2, 0.9]}}}, "in_rev-vdW-DF2": {"apart": {"Ti(CH3)2Cp2*": "it lies clear of the slab"}, "along_the_path": {"before": {"eV_against_the_top_on_the_structures_mesh": -0.86, "parting_Ti1–C6_Å": 2.16, "bonded": "it lies clear of the slab"}, "top": {"eV_against_the_top_on_the_structures_mesh": 0.0, "parting_Ti1–C6_Å": 2.42, "bonded": "C to 1 Si"}, "after": {"eV_against_the_top_on_the_structures_mesh": -0.36, "parting_Ti1–C6_Å": 3.08, "bonded": "C to 1 Si"}}, "at_the_top": {"bonds_to_the_slab_Å": {"C6–Si(s)": [2.39]}, "own_bonds_Å": {"Ti1–C2": 2.19, "Ti1–C6": 2.42, "Ti1–C10": 2.38, "Ti1–C12": 2.4, "C10–C12": 1.42, "Ti1–C14": 2.41, "C12–C14": 1.42, "Ti1–C16": 2.41, "C14–C16": 1.42, "Ti1–C18": 2.39, "C10–C18": 1.42, "C16–C18": 1.41, "Ti1–C20": 2.41, "Ti1–C22": 2.39, "C20–C22": 1.41, "Ti1–C24": 2.38, "C22–C24": 1.42, "Ti1–C26": 2.41, "C24–C26": 1.42, "Ti1–C28": 2.42, "C20–C28": 1.42, "C26–C28": 1.41}, "bader_charge_e": -0.06, "bader_charges_e": {"Ti1": 1.64, "C2": -0.37, "C6": -0.5, "C10": -0.15, "C12": -0.11, "C14": -0.13, "C16": -0.14, "C18": -0.14, "C20": -0.14, "C22": -0.13, "C24": -0.14, "C26": -0.1, "C28": -0.13}, "work_function_eV": {"the_layer_alone": 3.83, "with_it": 3.29}, "moment_of_the_cell_μB": 0.28, "wavenumbers_cm-1": "473i 37 47 51 54 71 81 85 133 199 204 231 242 246 274 282 287 311 316 330 370 402 454 503 535 587 594 598 602 677 739 783 790 799 800 808 814 823 830 832 833 836 883 898 901 904 1004 1008 1016 1020 1051 1058 1062 1063 1119 1134 1135 1250 1254 1320 1353 1366 1368 1371 1374 1407 1409 1429 1431 1437 1438 2902 2974 2989 2998 3128 3135 3138 3144 3148 3153 3159 3160 3165 3165 3170 3191", "to_the_nearest_spectators_Å": ["H9–H(l) 2.00", "H15–H(l) 2.26", "H29–H(l) 2.35"], "structure_Å": "Ti1 0.00 0.00 4.51; C2 0.87 2.00 4.30; H3 1.84 1.94 3.79; H4 0.20 2.66 3.71; H5 1.03 2.49 5.27; C6 -0.03 -0.19 2.10; H7 -0.61 0.72 2.19; H8 1.06 -0.16 2.10; H9 -0.55 -1.13 1.96; C10 1.20 -0.92 6.34; H11 0.91 -0.70 7.36; C12 2.15 -0.21 5.57; H13 2.69 0.68 5.88; C14 2.25 -0.84 4.31; H15 2.88 -0.51 3.49; C16 1.38 -1.96 4.30; H17 1.23 -2.66 3.48; C18 0.73 -2.02 5.56; H19 0.02 -2.78 5.87; C20 -2.35 -0.43 4.26; H21 -2.70 -1.11 3.49; C22 -1.99 -0.78 5.58; H23 -2.04 -1.78 6.00; C24 -1.58 0.40 6.25; H25 -1.25 0.47 7.29; C26 -1.71 1.48 5.35; H27 -1.47 2.52 5.56; C28 -2.18 0.97 4.12; H29 -2.36 1.56 3.22; Si(s) 0.13 0.59 -0.16; H(l) 0.93 -2.24 1.20; H(l) 3.55 0.24 1.47; H(l) -2.87 2.82 1.30"}}, "notes": ["In RPBE the reactant lies above the free molecule at this structure, so barriers and rates from that state mean little there."], "notes_on_the_results": {"doubts": ["Ti(CH3)2Cp2*, with the layer, moves an atom of the slab by about 0.88 Å, so it doesn't simply lie on the face as that was cut.", "The top, with the layer, moves an atom of the slab by about 0.97 Å, so it doesn't simply lie on the face as that was cut."]}, "run_times": ["a search for a fragment's layers with the learned potential PET-MAD (224 atoms): 9,991 s on 16 vCPUs (Intel Xeon).", "anneals by molecular dynamics, and relaxations with a learned potential, and not DFT (152 atoms): 114 s on one shared H100.", "relaxations with a learned potential, and not DFT (152 atoms): 2 s on one shared H100.", "rev-vdW-DF2 relaxation of a slab in our DFT code, 4 runs (152 atoms): 168 to 230 s each on 16 vCPUs (AMD EPYC, Intel Xeon).", "rev-vdW-DF2 single point on a slab in our DFT code, with a search for lower electronic states, 4 runs (152 to 181 atoms): 94 to 789 s each on 16 vCPUs (AMD EPYC, Intel Xeon).", "a search for a fragment's poses with the learned potential PET-MAD (125 atoms): 930 s on 16 vCPUs (AMD EPYC).", "a search for a step's saddles with the learned potential PET-MAD, 2 runs (125 to 181 atoms): 2,451 to 4,885 s each on 16 vCPUs (AMD EPYC).", "a search for a fragment's poses among spectators with the learned potential PET-MAD (181 atoms): 2,405 s on 16 vCPUs (Intel Xeon).", "rev-vdW-DF2 search for a saddle and its ends in our DFT code, with the learned potential PET-MAD choosing the steps (181 atoms): 8,011 s on 16 vCPUs (Intel Xeon).", "r²SCAN+rVV10 single point on a slab in our DFT code, with a search for lower electronic states, 2 runs (152 to 181 atoms): 127 to 575 s each on 16 vCPUs (AMD EPYC, Intel Xeon).", "optB88-vdW single point on a slab in our DFT code, with a search for lower electronic states, 2 runs (152 to 181 atoms): 63 to 711 s each on 16 vCPUs (AMD EPYC, Intel Xeon).", "RPBE single point on a slab in our DFT code, with a search for lower electronic states, 2 runs (152 to 181 atoms): 47 to 227 s each on 16 vCPUs (Intel Xeon).", "rev-vdW-DF2 force constants of an adsorbate by finite differences in our DFT code, 5 runs (181 atoms): 1,757 to 2,890 s each on 16 vCPUs (AMD EPYC, Intel Xeon)."]}